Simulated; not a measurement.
{"formula": "Cs2HfTe3O12", "space_group": "R-3m", "property": "Bader charges", "method": {"name": "r²SCAN, with Bader's analysis of the density", "program": "our DFT code", "known_error": "In our tests on over 100 crystals, our DFT code's and VASP's mean charges of an element differed by 0.01 e in the median, and by about 0.3 e at most, in perchlorates, where our DFT code's match a calculation with all the electrons."}, "notes": ["A Bader charge is not an oxidation state: in a salt it's usually smaller, and in an alloy it also counts how the atoms share the space.", "Our own script averages the atoms' charges, and gives any maximum of the density on a bond between two like atoms of a non-metal or metalloid to those atoms.", "The values leave out spin–orbit coupling.", "The remaining notes are on the crystal's structure and ground state.", "The gap in r²SCAN is typically 20 to 30% too narrow, by our tests."], "values": {"mean_charges_e": {"Cs": 0.91, "Hf": 2.77, "Te": 3.52, "O": -1.26}, "mean_basin_volumes_Å3": {"Cs": 34.8, "Hf": 9.8, "Te": 8.4, "O": 14.3}}, "structure": {"cell": {"a": 7.255, "c": 18.166}, "sites": [["Cs", "6c", 0, 0, 0.3737], ["Hf", "3a", 0, 0, 0], ["Te", "9d", 0.5, 0, 0.5], ["O", "18h", 0.1304, 0.8696, 0.1882], ["O", "18h", 0.1331, 0.8669, 0.9337]], "relaxed_in": "r²SCAN", "starting_structure": "a calculated one from the Alexandria database"}, "ground_state": {"method": "r²SCAN", "program": "our DFT code", "energy_above_hull_meV_per_atom": 0, "magnetic_order": "none"}, "run_times": {"this_property": ["Our DFT code, r²SCAN single point with Bader charges (18 atoms, 5×5×5 k-mesh): 56 s on 4 vCPUs (Intel Xeon)."]}}